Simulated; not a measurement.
{"formula": "SrCa5S6", "space_group": "C2/m", "property": "point defect", "of": {"defect": "Li on Ca's site", "site": ["Ca", "4g", 0, 0.3331, 0]}, "method": {"name": "HSE06 supercell at one k-point, with the atoms held where r²SCAN left them after a search in PBEsol, and corrected for its size", "program": "VASP 6.6.1, with our DFT code for the band gap and the permittivities, and pydefect 0.10.1 for the correction", "known_error": "Only two deep acceptors' levels were checked, which were 0.06 and 0.13 eV deeper than measured; it binds localised holes less deeply than our study in r²SCAN, by up to 2 eV in the widest gaps."}, "notes": ["Charges from +1 to −1 were calculated, in a supercell of 48 atoms whose images lie 10.8 Å apart. There, at one mean-value k-point, away from Γ, VASP relaxed twelve defect structures with PBEsol, and then, with r²SCAN, the best at each charge that the defect held. A relaxation stops, often at its first step in the second functional, once it is predicted to gain under 4 meV more in the first or 8 meV in the second, and that gain is counted. One that runs out of steps may have up to 50 meV left. The size correction (after Kumagai and Oba) uses a static permittivity of 11.0. Of three sites it is on the one that is lowest at a charge of −1, by 0.01 and 0.02 eV in PBEsol. Its other charges were started only there, and on another site its levels may differ.", "This Li has no valence electron left to give once the defect's charge is −1, so at +1 the further holes are on the host's atoms. Only the nearest neighbours are listed, so longer bonds may be left out.", "The remaining notes are on the crystal's structure and ground state.", "The gap in r²SCAN is typically 20 to 30% too narrow, by our tests."], "caution": "Some of these results are doubtful; see the notes after them.", "values": {"host_band_gap_eV": 3.42, "stable_charges": null, "transition_levels": [{"charges": "+1/-1", "above_valence_band_eV": null, "below_conduction_band_eV": null}]}, "structure": {"cell": {"a": 7.053, "b": 12.215, "c": 7.05, "beta": 109.49}, "sites": [["Sr", "2a", 0, 0, 0], ["Ca", "2d", 0, 0.5, 0.5], ["Ca", "4g", 0, 0.3331, 0], ["Ca", "4h", 0, 0.1664, 0.5], ["S", "4i", 0.2561, 0, 0.7447], ["S", "8j", 0.2446, 0.3294, 0.746]], "relaxed_in": "r²SCAN", "starting_structure": "a calculated one from the Alexandria database"}, "ground_state": {"method": "r²SCAN", "program": "our DFT code", "energy_above_hull_meV_per_atom": 10, "magnetic_order": "none"}, "notes_on_the_results": {"notes": ["VASP then ran HSE06 on three of the defect's structures and on the perfect cell, with the atoms held. Those are the states that were stable in r²SCAN or might become so, and the hybrid hasn't tested any other charge. The valence-band top is the perfect cell's highest level, moved by r²SCAN's step from its k-point to the true top, and the gap of 3.4 eV is HSE06's by our DFT code.", "As the Fermi level rises through the gap, the defect's charge seems to go from +1 to −1. (+1/−1) isn't settled: at a charge of 0, the study in r²SCAN, with self-interaction taken out, traps its hole, and the hybrid binds it less than that study does, and by under 0.6 eV if at all, on a structure from that study. Whatever that state's energy, the charges +1 and −1 cross 0.44 eV above the valence-band top and 2.98 eV below the conduction-band bottom, so the acceptor level is at least that deep. The charge of +1 may not be stable at all, since the state at a charge of 0 may lie lower.", "Counting from the valence-band top, the study from r²SCAN's energies, in the same gap, has (+1/0) unsettled at 0.14 eV; (0/−1) at 0.46 eV. That study's energy at a charge of 0 isn't plain r²SCAN's, whose self-interaction tends to spread a carrier. The trapped hole's energy is taken from its orbital, as calculated in the same structure without that carrier.", "At a charge of −1, it has 6 S at 2.85 to 2.97 Å, where Ca had 6 S at 2.87 Å. At a charge of +1, it has 5 S at 2.52 to 2.91 Å, where Ca had 6 S at 2.87 Å (of which 1 S is now 3.18 Å away), and lies 0.6 Å off the site, and one S atom has moved 1.2 Å towards the defect's site, and two S have formed a bond of 2.13 Å.", "With self-interaction taken out, the study in r²SCAN traps a hole 0.46 eV from the valence-band top, at a charge of 0. Methods can differ by half an eV or more on such a carrier, even on one structure.", "These further numbers aren't settled. A state at a charge of 0 isn't counted, since a carrier is bound less than in r²SCAN with its self-interaction taken out. If it is counted, then by HSE06's own states, at +1, 0 and −1, the metastable (0/−1) lies 0.11 eV above the valence-band top. The energy of so spread a hole depends on the cell. At its one k-point, the perfect crystal's highest filled level lies 0.20 eV below the valence-band top, and the hole gains up to 0.11 eV by exchange with itself.", "HSE06 often makes so wide a gap too narrow, by a few tenths of an eV or, in the widest, by over 2 eV, so levels may lie further from one edge or both than is given, and one just inside the true gap may be missed."]}, "run_times": {"this_property": ["Our DFT code, r²SCAN single point (12 atoms, 36 k-points): 7 s on 4 vCPUs (AMD EPYC).", "Our DFT code, HSE06 single point with band energies (12 atoms, 36 k-points, bands at 1 k-point): 30 s on 16 vCPUs (AMD EPYC).", "Our DFT code, r²SCAN single point with band energies (12 atoms, 4×4×4 k-mesh, bands at 4 k-points): 8 s on 4 vCPUs (AMD EPYC).", "Our DFT code, r²SCAN DFPT Γ-point phonons, permittivity and Born charges with their ground state (12 atoms, 36 k-points, further k-points of its own for the field's response): 26 s on 16 vCPUs (AMD EPYC).", "pydefect, finite-size charge corrections, 18 runs: 2 to 4 s each on 4 vCPUs, summing to 51 s.", "Its runs, timed or not, include those on the perfect crystal, and the semilocal search for the defect's structures."]}}